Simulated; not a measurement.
{"formula": "Ba3SrO4", "space_group": "Cmmm", "property": "electronic permittivity and Born charges", "method": {"name": "HSE06 perturbation theory, with the ions held, on the structure from r²SCAN", "program": "dft", "known_error": "In our tests of HSE06 on 19 crystals without moments, the electronic permittivity was typically 2% from the measured one, and at worst 35% too low."}, "notes": ["The indices and the reflectance, at normal incidence, hold well below the gap and above the vibrations, and the polarisability is by Clausius and Mossotti's relation. A single permittivity is a mean over directions, and the single index and the reflectance follow from the mean electronic permittivity. The principal indices are listed lowest first, and the birefringence is their spread.", "Tensors have x along a and y in the plane of a and b, and a Born tensor is that of the atom at its site's listed position, with a row for each direction of the field. An element's sites are numbered in the structure's order.", "The structure's stability wasn't tested in HSE06.", "The remaining notes are on the crystal's structure and ground state.", "The gap in r²SCAN is typically 20 to 30% too narrow, by our tests."], "structure": {"cell": {"a": 7.719, "b": 10.903, "c": 3.853}, "sites": [["Ba", "2a", 0, 0, 0], ["Ba", "4f", 0.25, 0.25, 0.5], ["Sr", "2b", 0.5, 0, 0], ["O", "4h", 0.2595, 0, 0.5], ["O", "4i", 0, 0.2559, 0]], "relaxed_in": "r²SCAN", "starting_structure": "a calculated one from the Alexandria database"}, "values": {"electronic_permittivity": 3.61, "refractive_index": 1.9, "principal_refractive_indices": [1.901, 1.901, 1.902], "birefringence": 0.001, "reflectance_below_the_gap": 0.096, "electronic_polarisability_Å3_per_formula_unit": 18.0, "electronic_permittivity_tensor": [[3.61, 0, 0], [0, 3.61, 0], [0, 0, 3.62]], "born_charges_e": [{"site": "Ba1", "mean": 2.66, "tensor": [[2.64, 0, 0], [0, 2.67, 0], [0, 0, 2.66]]}, {"site": "Ba2", "mean": 2.67, "tensor": [[2.68, 0, 0], [-0.01, 2.65, 0], [0, 0, 2.68]]}, {"site": "Sr", "mean": 2.44, "tensor": [[2.44, 0, 0], [0, 2.46, 0], [0, 0, 2.4]]}, {"site": "O1", "mean": -2.58, "tensor": [[-2.5, 0, 0], [0, -2.75, 0], [0, 0, -2.49]]}, {"site": "O2", "mean": -2.64, "tensor": [[-2.73, 0, 0], [0, -2.46, 0], [0, 0, -2.72]]}]}, "ground_state": {"method": "r²SCAN", "program": "dft", "energy_above_hull_meV_per_atom": 24, "magnetic_order": "none"}, "run_times": {"this_property": ["HSE06 single point (8 atoms, 32 k-points): 8 s on 16 vCPUs (AMD EPYC).", "HSE06 DFPT permittivity and Born charges with their ground state (8 atoms, 32 k-points, 256-point k-mesh for the field's response in a reduced basis, 384-point k-mesh for the sum of the electric susceptibility, 12-point k-mesh for the exact exchange in that response): 13 min on 16 vCPUs (AMD EPYC).", "Together these used 3.5 vCPU-hours."]}}